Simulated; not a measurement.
{"formula": "LaZn4", "space_group": "Cmcm", "property": "surface energy and work function", "of": {"face": "(0 0 1)", "terminations": ["2 Zn, with LaZn2 at 1.51 Å beneath it as cut", "LaZn2, with 2 Zn at 1.51 Å beneath it as cut"]}, "method": {"name": "r²SCAN on a slab", "program": "dft", "known_error": "In our r²SCAN tests, work functions were 0.2 eV too low on average and up to 0.7 (37 faces of 16 crystals), and five elements' mean surface energies within 21% of measurement; compounds' are untested."}, "notes": ["The surface stress is rough: in our test on one face of a metal, it went from 0.8 to 1.9 N/m with the mesh and the thickness.", "The cut breaks 25.0 La–Zn (3.25 to 3.40 Å) and 18.7 Zn–Zn (2.53 to 3.02 Å) bonds per nm², for the two new faces together.", "The slab's two sides differ, so its energy and stress are their means, and any pair of numbers is in the order of the terminations.", "The slab is bare and stoichiometric. A learned potential (PET-OMat) chose its cut and starting positions, from which r²SCAN relaxed it, with its middle held. A reconstruction may have been missed, and no other thickness was tried."], "values": {"mean_surface_energy_J_per_m2": 1.17, "work_function_eV": [4.12, 3.11], "mean_tensile_surface_stress_averaged_over_directions_N_per_m": 0.5, "outer_atoms_move_out_from_slab_middle_A": [{"Zn": -0.23}, {"La": -0.1, "Zn": -0.06}]}, "structure": {"cell": {"a": 6.283, "b": 10.193, "c": 6.04}, "sites": [["La", "4c", 0, 0.232, 0.25], ["Zn", "4c", 0, 0.649, 0.25], ["Zn", "4c", 0, 0.8927, 0.25], ["Zn", "8e", 0.2846, 0, 0]], "relaxed_in": "r²SCAN", "starting_structure": "a measured one from the Crystallography Open Database", "slab": {"atoms": 30, "thickness_A": 18.1, "surface_cell": {"a": 5.99, "b": 5.99, "gamma": 116.7}}}, "ground_state": {"method": "r²SCAN", "program": "dft", "energy_above_hull_meV_per_atom": 0, "magnetic_order": "none"}, "notes_on_the_results": {"notes": ["Another cut of this face gives 1.12 J/m²."]}, "run_times": {"this_property": ["The learned potential PET-OMat, first guess at the structure, which DFT may not use (10 atoms): 16 s on 4 vCPUs (AMD EPYC).", "The learned potential PET-OMat, screening and relaxations of candidate slabs, 3 runs (at most 112 atoms): from 60 s (1 face) to 5.3 min (13 faces) on 16 vCPUs, summing to 8.1 min.", "r²SCAN relaxation in a fixed cell, 5 runs (cell with vacuum): from 33 s (30 atoms, 42 k-points, 4 steps) to 1.8 min (60 atoms, 24 k-points, 5 steps) on 16 vCPUs (AMD EPYC), summing to 5.6 min.", "r²SCAN single point, 9 runs: from 16 s (10 atoms, 1,100 k-points) to 1.8 min (60 atoms, 54 k-points, cell with vacuum) on 16 vCPUs (AMD EPYC), summing to 8.3 min.", "Together these used 5.9 vCPU-hours.", "These runs were for 5 cuts of its faces together."]}}